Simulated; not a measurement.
{"formula": "AlTi4N3", "space_group": "P6_3/mmc", "property": "relaxed structure and ground state", "method": {"name": "SCAN", "program": "VASP 6.6.1", "in_general": "The crystal is relaxed with density functional theory in VASP, a plane-wave PAW code, using SCAN, a meta-GGA functional, with spin. DFT starts from a learned potential's guess (PET-MAD or PET-OMat) where that lies near the starting structure, and from the starting structure too where the guess goes far. A few collinear magnetic orders are tried wherever a moment survives, and the relaxation keeps the starting symmetry unless such an order lowers it. All this is at 0 K, for perfectly ordered crystals, without zero-point energy, spin–orbit coupling, a Hubbard U or long-range dispersion forces. VASP gives the energies, forces and stresses, and our own optimiser moves the atoms and the cell, with the stress corrected for the finite cutoff."}, "structure": {"cell": {"a": 2.976, "c": 23.347}, "sites": [["Al", "2c", "1/3", "2/3", 0.25], ["Ti", "4e", 0, 0, 0.1544], ["Ti", "4f", "1/3", "2/3", 0.0539], ["N", "2a", 0, 0, 0], ["N", "4f", "1/3", "2/3", 0.6053]], "relaxed_in": "SCAN", "starting_structure": "a measured one from the Crystallography Open Database", "before_relaxation": {"space_group": "P6_3/mmc", "cell": {"a": 2.991, "c": 23.396}, "sites": [["Al", "2c", "1/3", "2/3", 0.25], ["Ti", "4e", 0, 0, 0.1547], ["Ti", "4f", "1/3", "2/3", 0.0542], ["N", "2a", 0, 0, 0], ["N", "4f", "1/3", "2/3", 0.605]]}}, "values": {"volume_Å3_per_atom": 11.19, "density_g_per_cm3": 4.83, "formation_energy_eV_per_atom": -1.661, "band_gap_eV": 0.0, "magnetic_order": "none"}, "measured": ["Measured at an unlisted temperature: a = 2.991 Å and c = 23.396 Å (Rawn et al., Materials Research Bulletin 35, 1785, 2000; COD 1526338). The relaxed volume is 1.2% smaller. In the measured cell, the relaxed fractional coordinates put every atom within 0.01 Å of its measured place."], "notes_on_the_results": {"notes": ["Relaxed AlTi₄N₃: space group P6_3/mmc, 16 atoms in the primitive cell, 11.19 Å³ per atom, 4.83 g/cm³", "Neighbours: Al has 6 Ti at 2.82 Å and 6 Al at 2.98 Å [anticuboctahedron]. Ti1 has 3 N at 2.07 Å, 3 Al at 2.82 Å and 9 Ti (3 at 2.91 and 6 at 2.98 Å). Ti2 has 6 N (3 at 2.09 and 3 at 2.13 Å) and 12 Ti (3 at 2.91, 6 at 2.98 and 3 at 3.05 Å) [TiN₆ octahedron]. N1 has 6 Ti at 2.13 Å. N2 has 6 Ti (3 at 2.07 and 3 at 2.09 Å).", "Formation energy: −1.661 eV per atom, from fcc Al (space group Fm-3m), ω-Ti (space group P6/mmm, ferrimagnetic in SCAN, unlike the real metal; SCAN puts this form 27 meV per atom lower than hcp Ti) and N₂ molecules.", "Magnetism: no moments. No lower state came from starting with parallel spins.", "Band gap (SCAN): none, as the valence and conduction bands overlap, by at least 0.36 eV. The density of states at the Fermi level, averaged over about 0.1 eV, is 0.14 per eV per atom."]}, "run_times": {"this_calculation": ["VASP, SCAN single point, 3 runs (16 atoms, light settings): from 5.8 min (36 k-points, spin-polarised) to 17 min (242 k-points, spin-polarised) on 4 vCPUs (AMD EPYC), summing to 29 min.", "VASP, SCAN single point (16 atoms, 338 k-points): 4.2 min on 16 vCPUs (AMD EPYC).", "The learned potential PET-OMat, finite-difference Hessian to precondition DFT's relaxation, 2 runs (16 atoms): 5 to 15 s each on 4 vCPUs.", "VASP, SCAN relaxation, 2 runs (16 atoms, 4 steps): 9.7 min (200 k-points) and 21 min (338 k-points) on 16 vCPUs.", "VASP, SCAN single point with band energies (16 atoms, 338 k-points, bands at 383 k-points): 36 min on 16 vCPUs (AMD EPYC).", "Together these used 21 vCPU-hours."]}}